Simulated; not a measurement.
{"formula": "InPO4", "space_group": "Cmcm", "property": "point defect", "of": {"defect": "interstitial O"}, "method": {"name": "DD-RSH-CAM supercell at one k-point, with the atoms held where r²SCAN left them after a search in PBEsol, and corrected for its size", "program": "VASP 6.6.1, with our DFT code for the band gap and the permittivities, and pydefect 0.10.1 for the correction", "known_error": "This sort of defect wasn't checked systematically, but donors' levels deeper than 0.1 eV were 0.4 eV from measured ones on average, and anion vacancies' 0.2 eV."}, "notes": ["Charges from 0 to −2 were calculated, in a supercell of 96 atoms whose images lie 10.7 Å apart. There, at one mean-value k-point, away from Γ, VASP relaxed nine defect structures with PBEsol, and then, with r²SCAN, the best at each charge that the defect held. A relaxation stops, often at its first step in the second functional, once it is predicted to gain under 4 meV more in the first or 8 meV in the second, and that gain is counted. One that runs out of steps may have up to 50 meV left. The size correction (after Kumagai and Oba) uses a static permittivity of 6.1 to 11.8 by axis.", "Only its likeliest places were calculated, so a lower one may have been missed. Only the nearest neighbours are listed, so longer bonds may be left out.", "In our tests on nine oxides of Zn, Cd or main-group metals, DD-RSH-CAM's gap was always wider than the measured one, by 0.7 eV on average. So this gap may be too wide, and levels may lie nearer one edge or both than is given.", "The remaining notes are on the crystal's structure and ground state.", "The gap in r²SCAN is typically 20 to 30% too narrow, by our tests."], "caution": "Some of these results are doubtful; see the notes after them.", "structure": {"cell": {"a": 5.334, "b": 8.029, "c": 6.813}, "sites": [["In", "4a", 0, 0, 0], ["P", "4c", 0, 0.3528, 0.25], ["O", "8f", 0, 0.2537, 0.0609], ["O", "8g", 0.239, 0.4666, 0.25]], "relaxed_in": "r²SCAN", "starting_structure": "a measured one from the Crystallography Open Database"}, "values": {"host_band_gap_eV": 6.62, "stable_charges": [0, -2], "further_charges_may_be_stable": true, "transition_levels": [{"charges": "0/-2", "above_valence_band_eV": 5.13, "below_conduction_band_eV": 1.49}]}, "ground_state": {"method": "r²SCAN", "program": "our DFT code", "energy_above_hull_meV_per_atom": 0, "magnetic_order": "none"}, "notes_on_the_results": {"notes": ["VASP then ran DD-RSH-CAM on three of the defect's structures and on the perfect cell, with the atoms held. Those are the states that were stable in r²SCAN or might become so, and the hybrid hasn't tested any other charge. The valence-band top is the perfect cell's highest level, moved by r²SCAN's step from its k-point to the true top, and the gap of 6.6 eV is DD-RSH-CAM's by our DFT code. DD-RSH-CAM's share of exact exchange falls from 100% at short range to 33% at long range, which is the inverse of the crystal's electronic permittivity, and is half way between at 0.3 Å.", "As the Fermi level rises through the gap, the defect's charge goes from 0 to −2. (0/−2) lies 5.13 eV above the valence-band top and 1.49 eV below the conduction-band bottom. It takes more than one electron at once (negative U), and there the charge −1 lies 0.84 eV higher. No positive state was found to be stable in the gap.", "Counting from the valence-band top, the study from r²SCAN's energies, in HSE06's gap of 4.5 eV, has (0/−2) at 3.22 eV. That puts (0/−2) 1.24 eV below HSE06's conduction-band bottom.", "At a charge of −2, it has 1 P at 1.66 Å and 2 In at 2.16 Å. At a charge of 0, it has 1 O at 1.46 Å and 1 P at 1.58 Å.", "At a charge of 0, DD-RSH-CAM leaves a force of 2.1 eV/Å, net of any in the perfect cell, on an atom, so that state might gain up to some tenths of an eV by relaxing.", "No run was made at a positive charge, since the search stops where PBEsol shows no level of the defect's own for more holes, so such a state isn't ruled out."]}, "run_times": {"this_property": ["Our DFT code, r²SCAN DFPT permittivity and Born charges with their ground state (12 atoms, 60 k-points, further k-points of its own for the field's response): 13 s on 16 vCPUs (AMD EPYC).", "Our DFT code, RPA@r²SCAN dielectric matrix at one q-point with its ground state (12 atoms, 4 k-points, 1,310 empty bands, 150 eV screening cutoff): 22 s on 16 vCPUs (AMD EPYC).", "Our DFT code, DD-RSH-CAM single point (12 atoms, 48 k-points): 19 s on 16 vCPUs (Intel Xeon).", "Our DFT code, DD-RSH-CAM's screened stand-in single point with band energies (12 atoms, 48 k-points, bands at 1 k-point): 28 s on 16 vCPUs (AMD EPYC).", "Our DFT code, r²SCAN single point (12 atoms, 60 k-points): 4 s on 4 vCPUs (AMD EPYC).", "Our DFT code, HSE06 single point with band energies (12 atoms, 48 k-points, bands at 1 k-point): 19 s on 16 vCPUs (AMD EPYC).", "Our DFT code, r²SCAN single point with band energies (12 atoms, 180 k-points, bands at 4 k-points): 6 s on 4 vCPUs (AMD EPYC).", "Our DFT code, r²SCAN DFPT Γ-point phonons, permittivity and Born charges with their ground state (12 atoms, 60 k-points, further k-points of its own for the field's response): 15 s on 16 vCPUs (AMD EPYC).", "pydefect, finite-size charge corrections, 8 runs: 2 to 3 s each on 4 vCPUs (AMD EPYC), summing to 19 s.", "Its runs, timed or not, include those on the perfect crystal, and the semilocal search for the defect's structures."]}}